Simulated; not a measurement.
{"formula": "Tm2Au2In", "space_group": "P4/mbm", "property": "orbital make-up of the electronic states", "method": {"name": "r²SCAN, with Löwdin's projections of the states", "program": "our DFT code", "known_error": "In our tests on 61 crystals, our DFT code and VASP agreed within 0.05 eV on a centre and 1 point on a share nine times in ten, but another choice of orbitals often changes a share by 10 to 60% of itself, and typically moves a centre by 0.1 eV, or by 0.3 for an early metal's d and 0.7 for a metal's p."}, "notes": ["Our DFT code projects the states on free atoms' orbitals, made orthogonal by Löwdin's method, and our own script averages over energy, so counts and shares are approximate.", "A shell's centre is the mean energy of the middle 80% of its filled states, over all its element's atoms, and its marks are the means around their 10% and 90% points. Its count includes its share of the bonds, so a formally empty shell has one too.", "Energies are from the Fermi level, and states are counted down to −12 eV, or −17 for Tm 5d, In 5s and In 5p. A shell may have gaps between its marks, so its centre is a mean and needn't be a level. Weight in a distant band can pull a mark far out, and the centre too.", "Densities of states are of both spins, and are converged to about 5%, except beside narrow peaks and in dips. Those at the Fermi level are averaged over about 0.1 eV, so beside a steep edge they take in its tail.", "The rest of the states lies in shells that aren't named, such as most elements' outer s, or in no orbital, as between the atoms. Most metals' empty p shells aren't projected on, so their neighbours' counts and shares take in part of that weight.", "The d shell of Tm is wide enough to take in part of the neighbours' states, so its weight in the filled states and at the Fermi level can be too high.", "These states are calculated without spin–orbit coupling, which would split Au 5d and In 5p.", "The remaining notes are on the crystal's structure and ground state.", "Tm is calculated as trivalent, with its 4f electrons held in the core, so their moment and levels are left out. Its PAW file is pslibrary's, regenerated with an added f projector that was set by agreement with VASP.", "The ground state's values with spin–orbit coupling are our DFT code's without it, plus the changes that VASP finds in r²SCAN, since our DFT code can't add it with our PAW files that hold 4f electrons in the core."], "values": {"filled_shells": {"Tm 5d": {"electrons_per_atom": 2.2, "centre_eV": -2.82, "lower_mark_eV": -6.3, "upper_mark_eV": -0.3}, "Au 5d": {"electrons_per_atom": 9.5, "centre_eV": -5.33, "lower_mark_eV": -6.2, "upper_mark_eV": -4.3}, "In 5s": {"electrons_per_atom": 1.2, "centre_eV": -5.68, "lower_mark_eV": -7.8, "upper_mark_eV": -2.3}, "In 5p": {"electrons_per_atom": 2.4, "centre_eV": -2.48, "lower_mark_eV": -6.1, "upper_mark_eV": -0.5}}, "states_at_the_fermi_level_per_eV_per_atom": 0.5, "mean_states_per_eV_per_atom_in_ranges_from_the_fermi_level": {"−1.5 to 0 eV": 0.52, "−0.3 to 0 eV": 0.58, "0 to 0.3 eV": 0.42, "0 to 1.5 eV": 0.43}, "shares_at_the_fermi_level_percent": {"Tm 5d": 56, "In 5p": 16, "Au 5d": 5, "In 5s": 1, "the rest": 22}, "states_at_the_fermi_level_per_eV_per_atom_of_its_element": {"Tm 5d": 0.71, "Au 5d": 0.063, "In 5s": 0.035, "In 5p": 0.39}}, "structure": {"cell": {"a": 7.839, "c": 3.638}, "sites": [["Tm", "4g", 0.1678, 0.6678, 0], ["Au", "4h", 0.3704, 0.8704, 0.5], ["In", "2b", 0, 0, 0.5]], "relaxed_in": "r²SCAN", "starting_structure": "a calculated one from the Materials Project"}, "ground_state": {"method": "r²SCAN", "program": "our DFT code", "energy_above_hull_meV_per_atom": 0, "magnetic_order_without_4f_moments": "none"}, "notes_on_the_results": {"notes": ["Within 1.5 eV of the Fermi level the density of states, per eV and atom and averaged over about 0.1 eV, is highest (0.68) at −0.90 eV. It stays above half of that from −1.48 to +0.28 eV. Within 1.5 eV of the Fermi level it is lowest (0.32) at +0.40 eV.", "The remaining notes are on the crystal's structure and ground state.", "The crystal's relaxation began in space group P4_2/mnm with 20 atoms in the primitive cell, and ended within 0.03 Å of the higher symmetry of space group P4/mbm."]}, "run_times": {"this_property": ["Our DFT code, r²SCAN single point with density of states (10 atoms, 250 k-points, 1,458-point k-mesh for the density of states): 23 s on 16 vCPUs (AMD EPYC)."]}}